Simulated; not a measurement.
{"formula": "Ti2CoAl", "space_group": "I4/mmm", "property": "magnetic ground state among collinear orders", "method": {"name": "r²SCAN", "program": "dft", "known_error": "On metals of V to Ni other than oxides and halides in our tests, it told rightly whether a magnet has a net moment or is an antiferromagnet in 82 of 96, made strong magnets' net moments 14% too large on average, and gave moments to 13 of 22 that have no magnetic order. Its competing phases and elements may have used any of our builds. Put on one zero, their energies agreed within 0.13 meV per atom in nine of ten, but about one magnetic run in fifty ended in another state."}, "notes": ["The moments are spins alone, and a site's is that within a sphere whose radius is about 0.4 of its atom's shortest bond.", "A label such as Ti1 counts that element's sites, in the structure's order.", "The polarisation is averaged over about 0.1 eV.", "Moments that are too large can reverse the polarisation's sign, as they do in iron.", "r²SCAN puts the magnetic metals Cr, Fe and Co too low in energy beside many of their compounds, so one that has been made can seem unstable, most of all where that element is among its competing phases.", "In our tests r²SCAN made most magnetic metals' net moments too large, a few by over half. A weak moment can be several times too large, and even a large one may not be real."], "caution": "Some of these results are doubtful; see the notes after them.", "values": {"magnetic_order": "ferrimagnetic", "kind_of_order_is_decided_in_this_method": true, "net_moment_μB_per_formula_unit": 0.6, "magnetisation_T": 0.12, "site_moments_μB": {"Ti1": [0.43, -0.82], "Ti2": -0.14, "Co": [1.18, 1.14]}, "spin_polarisation_at_fermi_level_percent": 42, "list_of_orders": [{"order": "the ground state's order (spins opposed in all of the Ti1–Ti1 pairs at 2.91 Å, none of the Co–Co pairs at 2.91 Å, half of the Co–Ti1 pairs at 3.44 Å and none of the Co–Co pairs at 6.87 Å)", "energy_meV_per_magnetic_atom": -12.3}, {"order": "parallel spins (0.3 μB on Ti)", "energy_meV_per_magnetic_atom": 0}, {"order": "spins opposed in none of the Co–Co pairs at 2.91 Å and all at 6.87 Å (no moment on Ti)", "energy_meV_per_magnetic_atom": 0.4}]}, "structure": {"cell": {"a": 4.125, "c": 13.708}, "sites": [["Ti", "4c", 0, 0.5, 0], ["Ti", "4e", 0, 0, 0.1447], ["Co", "4d", 0, 0.5, 0.25], ["Al", "4e", 0, 0, 0.355]], "relaxed_in": "r²SCAN", "starting_structure": "a calculated one from the Alexandria database"}, "ground_state": {"method": "r²SCAN", "program": "dft", "energy_above_hull_meV_per_atom": 49}, "notes_on_the_results": {"notes": ["By their coarse meshes of k-points, the list's energies can be several meV off.", "Spins are parallel out to 2.92 Å, and opposed in all of the Co–Ti1 pairs at 3.43 Å and in none of the Co–Co pairs at 4.12 Å. That leaves out the Ti atoms with smaller moments.", "This is the lowest state found from 11 collinear starts. The list's distances and energies, per magnetic atom, are from rougher runs with fewer k-points, on the structure relaxed from parallel spins. With the two compared states relaxed and with the full k-points, this state lies 13.3 meV per magnetic atom below parallel spins. The list leaves out further states. The atoms that count as magnetic here are 1/4 of the Ti and all of the Co."]}}